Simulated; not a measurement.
{"material": "PtCoO₂ on H-terminated diamond(001)", "family": "contacts to diamond", "design": {"semiconductor": "diamond", "face": "(001)", "contact": "PtCoO2", "termination": "H"}, "name": "PtCoO₂ on H-terminated diamond(001)", "semiconductor": "diamond", "semiconductor_face": "(001)", "contact": "PtCoO2", "contact_structure": "delafossite", "contact_space_group": "R-3m", "spin": "none, so any magnetic order is left out", "terminating_element": "H", "segregated_element": null, "method": "Periodic cells of alternating semiconductor and contact, each with two interfaces and its own orientation of the contact, which takes the strain. The learned potential PET-MAD chose each cell's endings and arrangement. Our DFT code then relaxed all but the semiconductor's middle in r²SCAN (PAW, 480 eV). A barrier joins r²SCAN's Fermi level to the bulk's HSE06 band edges through the electrostatic potential in that middle, with spin–orbit coupling in the valence edge. It and the interface energy are means of the cell's two interfaces. The interface energy is against the bulk semiconductor and the strained contact, whose strain energy is the learned potential's, at the chemical potentials given, which are in the middle of any range that is left free, and against the pure element for any added atoms. That with no reservoir has each cell at the potentials that favour it least, of those that the two crystals allow. A relaxation has settled once its forces are under 0.12 eV/Å and the next step promises under 0.03 eV, or once they are under 0.35 eV/Å and two steps have gained under 0.03 eV.", "check_against_measurements": {"summary": "This method failed its comparison with measurements on such contacts. Against published hole barriers of 38 contacts on bare or terminated diamond, it was 0.62 eV off (root mean square), and 0.31 eV too high on average. The difference between two contacts or terminations was 0.66 eV off, which ties with the 0.67 eV of predicting none. Compounds and interface energies are unchecked. That comparison came before terminated faces were made to keep their order, and a rerun of most of those cases was no better. The calculated gap is 5.30 eV, against a measured 5.47 (as quoted by Baumann and Nemanich, Journal of Applied Physics 83, 2072, 1998). So these values are this method's, and aren't known to be a real contact's.", "properties": {}}, "notes": ["with one cell, the barrier is that of the arrangement found, and another search could give a different one", "the interface energy includes the added atoms' binding, against their own gas or crystal, so it can be negative", "every interface is clean and at 0 K; the search lets the outer 3 to 4 Å of each crystal mix, which for a reactive metal can take up most or all of the contact, as that may be only 11 Å thick", "the search is short and can miss the lowest arrangement, and the barriers have no image lowering or band bending", "the k-mesh is shifted to leave out the zone's centre, so states at a band's very edge aren't sampled; a negative barrier means that the Fermi level lies in the band, and its size is rough", "VASP supplied the band edges' small steps from the k-mesh to the true extrema, and the spin–orbit shift", "each face has one terminating atom for each of its outer atoms, and the search favoured arrangements that keep that layer on it under the contact"], "caution": "Some of these results are doubtful; see the notes after them.", "electron_barrier_eV": 4.89, "hole_barrier_eV": 0.4, "hse06_band_gap_eV": 5.3, "interface_energy_J_per_m2": -0.26, "interface_energy_with_no_reservoir_J_per_m2": 1.34, "values_are": "means over the cells", "cells_without_a_result": 0, "barrier_standard_error_eV": 0.14, "barrier_standard_error_is": "from the 0.14 eV by which such a contact's cells usually scatter", "chemical_potentials_against_the_elements_eV": {"C": 0.0, "Pt": -1.44, "Co": -1.44, "O": -0.72}, "cells": [{"contact_face": "(0001)", "contact_strains_percent": [3.0, 2.0], "area_angstrom2": 50.7, "formula": "C160H16Co21O42Pt14", "electron_barrier_eV": 4.89, "hole_barrier_eV": 0.4, "interface_energy_J_per_m2": -0.26, "rough_electron_barriers_at_the_semiconductors_upper_and_lower_faces_from_the_field_in_its_middle_eV": [4.77, 5.02], "k_mesh": [6, 4, 1], "largest_force_eV_per_angstrom": 0.169, "relaxation_settled": true, "thickest_mixed_layer_angstrom": 0.0, "contact_atoms": 77, "contact_atoms_over_3.6_angstrom_from_the_semiconductors": 64, "structure_from_the_learned_potential": {"lattice_angstrom": [[-5.035, 0.0, 0.0], [-2.518, -10.071, 0.0], [0.436, 3.669, 36.29]], "species": ["O", "O", "O", "O", "O", "O", "O", "Co", "Co", "Co", "Co", "Co", "Co", "Co", "O", "O", "O", "O", "O", "O", "O", "H", "H", "H", "H", "H", "H", "H", "H", "C", "C", "C", "C", "C", "C", "C", "C", "C", "C", "C", "C", "C", "C", "C", "C", "C", "C", "C", "C", "C", "C", "C", "C", "C", "C", "C", "C", "C", "C", "C", "C", "C", "C", "C", "C", "C", "C", "C", "C", "C", "C", "C", "C", "C", "C", "C", "C", "C", "C", "C", "C", "C", "C", "C", "C", "C", "C", "C", "C", "C", "C", "C", "C", "C", "C", "C", "C", "C", "C", "C", "C", "C", "C", "C", "C", "C", "C", "C", "C", "C", "C", "C", "C", "C", "C", "C", "C", "C", "C", "C", "C", "C", "C", "C", "C", "C", "C", "C", "C", "C", "C", "C", "C", "C", "C", "C", "C", "C", "C", "C", "C", "C", "C", "C", "C", "C", "C", "C", "C", "C", "C", "C", "C", "C", "C", "C", "C", "C", "C", "C", "C", "C", "C", "C", "C", "C", "C", "C", "C", "C", "C", "C", "C", "C", "C", "C", "C", "C", "C", "C", "C", "C", "C", "C", "C", "C", "C", "C", "C", "H", "H", "H", "H", "H", "H", "H", "H", "O", "O", "O", "O", "O", "O", "O", "Co", "Co", "Co", "Co", "Co", "Co", "Co", "O", "O", "O", "O", "O", "O", "O", "Pt", "Pt", "Pt", "Pt", "Pt", "Pt", "Pt", "O", "O", "O", "O", "O", "O", "O", "Co", "Co", "Co", "Co", "Co", "Co", "Co", "O", "O", "O", "O", "O", "O", "O", "Pt", "Pt", "Pt", "Pt", "Pt", "Pt", "Pt"], "cartesian_positions_angstrom": [[-3.57, -3.984, -12.78], [-3.569, -9.737, -12.781], [-1.051, -2.545, -12.782], [-3.569, -1.106, -12.783], [-3.57, -6.858, -12.782], [-6.084, -8.298, -12.78], [-6.086, -5.419, -12.78], [-6.931, -9.738, -11.83], [-1.895, -1.105, -11.83], [-1.896, -6.859, -11.83], [-4.414, -2.543, -11.828], [-4.411, -8.296, -11.828], [-1.896, -3.981, -11.827], [-4.415, -5.42, -11.825], [-5.254, -6.858, -10.94], [-2.735, -2.539, -10.946], [-5.251, -9.736, -10.951], [-5.252, -3.98, -10.942], [-2.73, -8.3, -10.946], [-5.253, -1.104, -10.94], [-2.734, -5.423, -10.943], [-3.764, -5.008, -8.937], [-3.766, -10.037, -8.946], [-1.261, -2.551, -8.953], [-6.287, -7.593, -8.951], [-3.77, -7.573, -8.939], [-6.285, -10.049, -8.939], [-3.766, -2.544, -8.934], [-1.252, -5.003, -8.95], [-3.775, -9.617, -7.94], [-6.294, -8.007, -7.943], [-1.261, -2.974, -7.948], [-3.774, -4.587, -7.933], [-3.776, -8.002, -7.938], [-6.294, -9.62, -7.939], [-3.778, -2.972, -7.932], [-1.258, -4.585, -7.943], [-2.516, -7.646, -7.128], [-5.038, -4.943, -7.125], [-2.516, -9.973, -7.125], [-5.037, -7.646, -7.127], [-2.515, -2.611, -7.127], [-5.042, -2.615, -7.128], [-2.512, -4.938, -7.122], [-5.035, -9.973, -7.123], [-5.034, -1.26, -6.316], [-2.517, -6.294, -6.312], [-2.514, -1.258, -6.313], [-5.037, -6.296, -6.309], [-5.035, -8.808, -6.136], [-5.035, -3.777, -6.139], [-2.513, -3.774, -6.137], [-2.516, -8.808, -6.139], [-1.255, -1.263, -5.388], [-6.295, -6.295, -5.384], [-3.774, -1.257, -5.389], [-3.776, -6.298, -5.386], [-3.775, -3.772, -5.292], [-3.775, -8.813, -5.291], [-6.295, -8.808, -5.29], [-1.256, -3.778, -5.288], [-3.778, -7.546, -4.447], [-3.776, -0.006, -4.45], [-1.259, -0.011, -4.449], [-6.294, -5.045, -4.446], [-3.776, -5.043, -4.452], [-6.293, -7.543, -4.445], [-3.776, -2.506, -4.448], [-1.259, -2.511, -4.447], [-5.036, -10.071, -3.561], [-5.036, -7.553, -3.561], [-5.036, -5.036, -3.561], [-2.518, -10.071, -3.561], [-2.518, -7.553, -3.561], [-2.518, -5.036, -3.561], [-2.518, -2.518, -3.561], [-5.036, -2.518, -3.561], [-5.036, -8.812, -2.67], [-5.036, -6.294, -2.67], [-5.036, -3.777, -2.67], [-2.518, -8.812, -2.67], [-2.518, -6.294, -2.67], [-2.518, -3.777, -2.67], [-2.518, -1.259, -2.67], [-5.036, -1.259, -2.67], [-1.259, -1.259, -1.78], [-3.777, -8.812, -1.78], [-3.777, -6.294, -1.78], [-3.777, -1.259, -1.78], [-6.294, -8.812, -1.78], [-6.294, -6.294, -1.78], [-1.259, -3.777, -1.78], [-3.777, -3.777, -1.78], [-3.777, -10.071, -0.89], [-3.777, -7.553, -0.89], [-3.777, -5.036, -0.89], [-3.777, 0.0, -0.89], [-6.294, -7.553, -0.89], [-6.294, -5.036, -0.89], [-1.259, -2.518, -0.89], [-3.777, -2.518, -0.89], [-5.036, -2.518, 0.0], [-2.518, -10.071, 0.0], [-2.518, -7.553, 0.0], [-2.518, -2.518, 0.0], [-5.036, -10.071, 0.0], [-5.036, -7.553, 0.0], [-5.036, -5.036, 0.0], [-2.518, -5.036, 0.0], [-5.036, -1.259, 0.89], [-2.518, -8.812, 0.89], [-2.518, -6.294, 0.89], [-2.518, -1.259, 0.89], [-5.036, -8.812, 0.89], [-5.036, -6.294, 0.89], [-5.036, -3.777, 0.89], [-2.518, -3.777, 0.89], [-3.777, -3.777, 1.78], [-3.777, -1.259, 1.78], [-6.294, -8.812, 1.78], [-1.259, -3.777, 1.78], [-1.259, -1.259, 1.78], [-3.777, -8.812, 1.78], [-3.777, -6.294, 1.78], [-6.294, -6.294, 1.78], [-3.777, -2.518, 2.67], [-6.294, -10.071, 2.67], [-6.294, -7.553, 2.67], [-1.259, -2.518, 2.67], [-3.777, -10.071, 2.67], [-3.777, -7.553, 2.67], [-3.777, -5.036, 2.67], [-1.259, -5.036, 2.67], [-2.518, -5.036, 3.561], [-2.518, -2.518, 3.561], [-5.036, -10.071, 3.561], [-5.036, -5.036, 3.561], [-5.036, -2.518, 3.561], [-2.518, -10.071, 3.561], [-2.518, -7.553, 3.561], [-5.036, -7.553, 3.561], [-2.528, -6.281, 4.451], [-5.042, -6.281, 4.447], [-5.036, -3.79, 4.448], [-5.042, -8.826, 4.447], [-5.036, -1.245, 4.447], [-2.52, -1.245, 4.449], [-2.527, -8.825, 4.449], [-2.519, -3.79, 4.448], [-6.301, -6.28, 5.336], [-1.259, -1.243, 5.336], [-1.26, -3.791, 5.338], [-6.302, -8.827, 5.336], [-3.785, -8.826, 5.34], [-3.787, -6.281, 5.341], [-3.777, -3.793, 5.338], [-3.779, -1.245, 5.338], [-6.306, -7.554, 6.175], [-3.781, -2.519, 6.178], [-1.263, -2.517, 6.176], [-3.789, -7.555, 6.18], [-1.264, -0.0, 6.284], [-3.784, 0.0, 6.283], [-3.788, -5.036, 6.285], [-1.265, -5.036, 6.282], [-5.049, -7.553, 7.03], [-5.04, -2.52, 7.03], [-2.521, -2.515, 7.029], [-2.528, -7.556, 7.028], [-0.006, -0.002, 7.211], [-5.046, -5.037, 7.214], [-2.525, 0.001, 7.209], [-2.525, -5.034, 7.208], [-5.046, -8.715, 8.02], [-5.045, -6.393, 8.021], [-2.527, -6.392, 8.016], [-5.04, -1.357, 8.021], [-2.526, -8.716, 8.02], [-2.522, -3.678, 8.018], [-5.038, -3.68, 8.022], [-2.526, -1.354, 8.02], [-3.784, -6.746, 8.83], [-3.786, -8.358, 8.828], [-6.303, -8.362, 8.835], [-6.305, -6.75, 8.831], [-1.263, -3.319, 8.83], [-1.266, -1.706, 8.829], [-3.781, -1.715, 8.834], [-3.779, -3.328, 8.833], [-3.799, -6.321, 9.834], [-3.796, -8.782, 9.832], [-1.268, -1.279, 9.832], [-6.303, -8.783, 9.842], [-1.269, -3.742, 9.835], [-6.303, -6.327, 9.836], [-3.786, -3.754, 9.836], [-3.786, -1.295, 9.84], [-2.287, -4.637, 11.819], [-4.804, -0.32, 11.822], [-2.29, -7.514, 11.821], [-4.805, -6.072, 11.825], [-4.806, -8.957, 11.824], [-2.289, -1.76, 11.828], [-4.806, -3.197, 11.826], [-3.127, -6.074, 12.704], [-5.647, -7.515, 12.702], [-3.128, -0.321, 12.707], [-3.128, -8.953, 12.704], [-5.646, -4.636, 12.705], [-3.129, -3.198, 12.705], [-0.611, -1.76, 12.705], [-6.488, -6.075, 13.66], [-6.49, -8.95, 13.66], [-3.972, -1.758, 13.662], [-1.452, -0.319, 13.662], [-3.972, -7.511, 13.659], [-1.454, -3.197, 13.661], [-3.971, -4.635, 13.662], [-1.455, -0.319, 15.639], [-6.49, -8.95, 15.637], [-3.973, -7.512, 15.636], [-1.455, -3.196, 15.638], [-3.973, -1.757, 15.639], [-6.49, -6.074, 15.637], [-3.972, -4.635, 15.639], [-1.452, -0.316, 17.646], [-6.488, -8.948, 17.644], [-3.971, -7.51, 17.643], [-1.453, -3.195, 17.644], [-3.97, -1.756, 17.645], [-6.488, -6.072, 17.643], [-3.97, -4.631, 17.645], [-4.814, -8.949, 18.585], [-2.297, -7.51, 18.584], [-4.814, -6.071, 18.584], [-2.296, -1.756, 18.585], [-4.813, -0.317, 18.584], [-2.296, -4.634, 18.585], [-4.815, -3.194, 18.586], [-5.656, -7.508, 19.524], [-3.139, -6.071, 19.526], [-5.656, -4.632, 19.526], [-3.138, -0.316, 19.526], [-3.138, -8.948, 19.525], [-3.139, -3.193, 19.524], [-0.62, -1.752, 19.526], [-0.619, -1.754, 21.532], [-3.136, -0.316, 21.532], [-3.137, -8.948, 21.531], [-5.654, -4.632, 21.532], [-3.137, -3.194, 21.531], [-5.655, -7.509, 21.53], [-3.137, -6.07, 21.532]]}, "structure_relaxed_in_r2scan": {"lattice_angstrom": [[-5.035, 0.0, 0.0], [-2.518, -10.071, 0.0], [0.365, 3.664, 36.533]], "species": ["O", "O", "O", "O", "O", "O", "O", "Co", "Co", "Co", "Co", "Co", "Co", "Co", "O", "O", "O", "O", "O", "O", "O", "H", "H", "H", "H", "H", "H", "H", "H", "C", "C", "C", "C", "C", "C", "C", "C", "C", "C", "C", "C", "C", "C", "C", "C", "C", "C", "C", "C", "C", "C", "C", "C", "C", "C", "C", "C", "C", "C", "C", "C", "C", "C", "C", "C", "C", "C", "C", "C", "C", "C", "C", "C", "C", "C", "C", "C", "C", "C", "C", "C", "C", "C", "C", "C", "C", "C", "C", "C", "C", "C", "C", "C", "C", "C", "C", "C", "C", "C", "C", "C", "C", "C", "C", "C", "C", "C", "C", "C", "C", "C", "C", "C", "C", "C", "C", "C", "C", "C", "C", "C", "C", "C", "C", "C", "C", "C", "C", "C", "C", "C", "C", "C", "C", "C", "C", "C", "C", "C", "C", "C", "C", "C", "C", "C", "C", "C", "C", "C", "C", "C", "C", "C", "C", "C", "C", "C", "C", "C", "C", "C", "C", "C", "C", "C", "C", "C", "C", "C", "C", "C", "C", "C", "C", "C", "C", "C", "C", "C", "C", "C", "C", "C", "C", "C", "C", "C", "C", "C", "H", "H", "H", "H", "H", "H", "H", "H", "O", "O", "O", "O", "O", "O", "O", "Co", "Co", "Co", "Co", "Co", "Co", "Co", "O", "O", "O", "O", "O", "O", "O", "Pt", "Pt", "Pt", "Pt", "Pt", "Pt", "Pt", "O", "O", "O", "O", "O", "O", "O", "Co", "Co", "Co", "Co", "Co", "Co", "Co", "O", "O", "O", "O", "O", "O", "O", "Pt", "Pt", "Pt", "Pt", "Pt", "Pt", "Pt"], "cartesian_positions_angstrom": [[-3.518, -3.98, -12.919], [-3.518, -9.736, -12.919], [-1.001, -2.54, -12.918], [-3.52, -1.103, -12.919], [-3.52, -6.857, -12.918], [-6.036, -8.295, -12.919], [-6.037, -5.419, -12.918], [-6.88, -9.734, -11.956], [-1.844, -1.102, -11.955], [-1.845, -6.857, -11.955], [-4.363, -2.541, -11.955], [-4.362, -8.296, -11.955], [-1.844, -3.98, -11.955], [-4.363, -5.418, -11.955], [-5.204, -6.856, -11.077], [-2.686, -2.54, -11.083], [-5.203, -9.734, -11.084], [-5.203, -3.979, -11.082], [-2.685, -8.297, -11.084], [-5.204, -1.102, -11.075], [-2.686, -5.42, -11.08], [-3.768, -5.008, -8.953], [-3.771, -10.038, -8.95], [-1.259, -2.549, -8.948], [-6.288, -7.584, -8.952], [-3.776, -7.576, -8.951], [-6.29, -10.045, -8.947], [-3.774, -2.548, -8.95], [-1.258, -5.012, -8.95], [-3.774, -9.619, -7.944], [-6.292, -8.004, -7.946], [-1.26, -2.97, -7.942], [-3.773, -4.589, -7.947], [-3.777, -7.997, -7.946], [-6.293, -9.625, -7.941], [-3.778, -2.968, -7.944], [-1.258, -4.591, -7.945], [-2.516, -7.648, -7.135], [-5.032, -4.942, -7.134], [-2.517, -9.976, -7.13], [-5.036, -7.647, -7.13], [-2.52, -2.612, -7.132], [-5.036, -2.612, -7.132], [-2.517, -4.945, -7.132], [-5.032, -9.978, -7.13], [-5.032, -1.259, -6.325], [-2.518, -6.297, -6.324], [-2.515, -1.26, -6.324], [-5.036, -6.294, -6.326], [-5.035, -8.812, -6.137], [-5.036, -3.777, -6.139], [-2.517, -3.779, -6.14], [-2.517, -8.81, -6.138], [-1.256, -1.259, -5.396], [-6.294, -6.294, -5.395], [-3.774, -1.26, -5.395], [-3.777, -6.294, -5.396], [-3.776, -3.777, -5.291], [-3.776, -8.812, -5.289], [-6.294, -8.812, -5.288], [-1.259, -3.776, -5.29], [-3.777, -7.541, -4.45], [-3.777, -0.011, -4.45], [-1.259, -0.011, -4.45], [-6.294, -5.046, -4.45], [-3.777, -5.046, -4.45], [-6.295, -7.542, -4.45], [-3.777, -2.508, -4.45], [-1.259, -2.507, -4.45], [-5.036, -10.071, -3.561], [-5.036, -7.553, -3.561], [-5.036, -5.036, -3.561], [-2.518, -10.071, -3.561], [-2.518, -7.553, -3.561], [-2.518, -5.036, -3.561], [-2.518, -2.518, -3.561], [-5.036, -2.518, -3.561], [-5.036, -8.812, -2.67], [-5.036, -6.294, -2.67], [-5.036, -3.777, -2.67], [-2.518, -8.812, -2.67], [-2.518, -6.294, -2.67], [-2.518, -3.777, -2.67], [-2.518, -1.259, -2.67], [-5.036, -1.259, -2.67], [-1.259, -1.259, -1.78], [-3.777, -8.812, -1.78], [-3.777, -6.294, -1.78], [-3.777, -1.259, -1.78], [-6.294, -8.812, -1.78], [-6.294, -6.294, -1.78], [-1.259, -3.777, -1.78], [-3.777, -3.777, -1.78], [-3.777, -10.071, -0.89], [-3.777, -7.553, -0.89], [-3.777, -5.036, -0.89], [-3.777, 0.0, -0.89], [-6.294, -7.553, -0.89], [-6.294, -5.036, -0.89], [-1.259, -2.518, -0.89], [-3.777, -2.518, -0.89], [-5.036, -2.518, 0.0], [-2.518, -10.071, 0.0], [-2.518, -7.553, 0.0], [-2.518, -2.518, 0.0], [-5.036, -10.071, 0.0], [-5.036, -7.553, 0.0], [-5.036, -5.036, 0.0], [-2.518, -5.036, 0.0], [-5.036, -1.259, 0.89], [-2.518, -8.812, 0.89], [-2.518, -6.294, 0.89], [-2.518, -1.259, 0.89], [-5.036, -8.812, 0.89], [-5.036, -6.294, 0.89], [-5.036, -3.777, 0.89], [-2.518, -3.777, 0.89], [-3.777, -3.777, 1.78], [-3.777, -1.259, 1.78], [-6.294, -8.812, 1.78], [-1.259, -3.777, 1.78], [-1.259, -1.259, 1.78], [-3.777, -8.812, 1.78], [-3.777, -6.294, 1.78], [-6.294, -6.294, 1.78], [-3.777, -2.518, 2.67], [-6.294, -10.071, 2.67], [-6.294, -7.553, 2.67], [-1.259, -2.518, 2.67], [-3.777, -10.071, 2.67], [-3.777, -7.553, 2.67], [-3.777, -5.036, 2.67], [-1.259, -5.036, 2.67], [-2.518, -5.036, 3.561], [-2.518, -2.518, 3.561], [-5.036, -10.071, 3.561], [-5.036, -5.036, 3.561], [-5.036, -2.518, 3.561], [-2.518, -10.071, 3.561], [-2.518, -7.553, 3.561], [-5.036, -7.553, 3.561], [-2.516, -6.28, 4.45], [-5.034, -6.28, 4.451], [-5.036, -3.79, 4.45], [-5.035, -8.826, 4.451], [-5.036, -1.245, 4.451], [-2.517, -1.245, 4.45], [-2.516, -8.826, 4.45], [-2.518, -3.79, 4.45], [-6.293, -6.282, 5.34], [-1.259, -1.246, 5.341], [-1.259, -3.788, 5.341], [-6.293, -8.824, 5.341], [-3.775, -8.825, 5.339], [-3.775, -6.282, 5.34], [-3.777, -3.789, 5.339], [-3.776, -1.246, 5.339], [-6.294, -7.553, 6.18], [-3.778, -2.518, 6.178], [-1.26, -2.517, 6.18], [-3.779, -7.554, 6.178], [-1.263, 0.0, 6.285], [-3.782, -0.001, 6.285], [-3.784, -5.035, 6.284], [-1.266, -5.036, 6.284], [-5.036, -7.554, 7.03], [-5.036, -2.518, 7.029], [-2.52, -2.516, 7.028], [-2.519, -7.554, 7.027], [-0.004, 0.0, 7.214], [-5.042, -5.035, 7.213], [-2.522, -0.001, 7.213], [-2.524, -5.035, 7.213], [-5.042, -8.721, 8.022], [-5.042, -6.386, 8.02], [-2.522, -6.388, 8.02], [-5.037, -1.352, 8.021], [-2.524, -8.719, 8.022], [-2.516, -3.683, 8.019], [-5.038, -3.685, 8.021], [-2.519, -1.35, 8.023], [-3.782, -6.745, 8.828], [-3.783, -8.365, 8.833], [-6.301, -8.364, 8.833], [-6.3, -6.743, 8.834], [-1.259, -3.326, 8.835], [-1.26, -1.706, 8.833], [-3.778, -1.707, 8.834], [-3.776, -3.327, 8.827], [-3.789, -6.325, 9.833], [-3.788, -8.787, 9.837], [-1.261, -1.284, 9.837], [-6.301, -8.785, 9.839], [-1.263, -3.747, 9.84], [-6.3, -6.322, 9.839], [-3.778, -3.749, 9.831], [-3.782, -1.286, 9.839], [-2.32, -4.637, 11.919], [-4.837, -0.318, 11.918], [-2.321, -7.513, 11.925], [-4.838, -6.073, 11.925], [-4.838, -8.953, 11.926], [-2.32, -1.759, 11.928], [-4.838, -3.195, 11.928], [-3.16, -6.074, 12.798], [-5.679, -7.513, 12.797], [-3.161, -0.32, 12.798], [-3.16, -8.951, 12.798], [-5.679, -4.635, 12.798], [-3.161, -3.197, 12.798], [-0.643, -1.758, 12.798], [-6.521, -6.073, 13.759], [-6.522, -8.952, 13.76], [-4.004, -1.757, 13.76], [-1.485, -0.319, 13.76], [-4.005, -7.513, 13.76], [-1.487, -3.198, 13.76], [-4.002, -4.635, 13.76], [-1.479, -0.318, 15.746], [-6.514, -8.95, 15.746], [-3.997, -7.512, 15.746], [-1.479, -3.196, 15.746], [-3.997, -1.757, 15.746], [-6.514, -6.073, 15.745], [-3.997, -4.634, 15.746], [-1.473, -0.318, 17.747], [-6.509, -8.95, 17.747], [-3.991, -7.511, 17.747], [-1.473, -3.195, 17.747], [-3.991, -1.756, 17.748], [-6.509, -6.072, 17.747], [-3.991, -4.633, 17.747], [-4.834, -8.95, 18.686], [-2.316, -7.511, 18.686], [-4.834, -6.072, 18.686], [-2.316, -1.756, 18.687], [-4.834, -0.317, 18.687], [-2.316, -4.634, 18.687], [-4.834, -3.195, 18.687], [-5.677, -7.511, 19.626], [-3.159, -6.072, 19.626], [-5.677, -4.633, 19.626], [-3.159, -0.317, 19.626], [-3.159, -8.95, 19.626], [-3.159, -3.195, 19.626], [-0.641, -1.756, 19.626], [-0.639, -1.755, 21.628], [-3.157, -0.317, 21.628], [-3.157, -8.949, 21.628], [-5.674, -4.633, 21.628], [-3.157, -3.194, 21.628], [-5.675, -7.51, 21.628], [-3.157, -6.072, 21.628]]}}], "notes_on_the_results": {"notes": ["at hole barriers under 0.59 eV the Fermi level is inside r²SCAN's own valence band, whose holes may hold the barrier up", "the search could add or remove atoms at the chemical potentials given, as if from a reservoir, and the interface energy includes what that gained; had the two crystals been their only source, with pure elements left over, the same cells would give 1.34 J/m², or less if those elements reacted in turn"]}, "run_times": ["structure search with the learned potential PET-MAD (253 atoms): 3,428 s on 16 vCPUs (AMD EPYC).", "r²SCAN relaxation in our DFT code (253 atoms): 596 s on 16 vCPUs (AMD EPYC).", "r²SCAN single point in our DFT code (253 atoms): 1,953 s on 16 vCPUs (AMD EPYC)."]}